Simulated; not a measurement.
{"pair": "Mo–Pd", "atomic_numbers": [42, 46], "series": ["Short-range repulsion between Mo and another atom", "Short-range repulsion between Pd and another atom"], "about": "The energy of two neutral atoms as they're pushed together, over that of the separate atoms in the same method. It sets how an ion scatters and slows in plasma etching, sputtering and implantation. Each value is that of the lowest electronic state found with the nuclei at rest. A real collision can be too fast to stay in that state, and can eject electrons, and in a solid the neighbours change the last few eV.", "method": "All-electron calculations in PySCF, spin-unrestricted, with scalar relativity (spin-free X2C), Gaussian nuclei, density fitting and no spin–orbit coupling. The basis is Dyall's uncontracted all-electron triple-zeta one, to which we added even-tempered diffuse functions, and d and f functions in its gaps. It has no counterpoise correction. Of the functionals, r²SCAN is the main one, and only ωB97M-V has a term for dispersion.", "search": "At each distance r²SCAN searched the spins and the numbers of filled σ, π, δ and φ orbitals, in the like double-zeta basis, with real orbitals and the symmetry C2v. It moved one electron at a time, tried the neighbouring distances' configurations and orbitals, and tried opposite spins on the two atoms. The other methods ranked up to twelve of its configurations within 2 eV of its lowest, in that basis. Its own lowest few and each of theirs were then run in the triple-zeta basis, where each method gives its lowest. They all start from r²SCAN's orbitals, so they can miss a state that it puts higher or lacks, as where Hartree–Fock would part the two spins further, or slide into another of the same symmetry. No solution's stability was tested, so one may be a saddle point, and too high. For each free atom, up to eight within 2 eV were run in every method. A d-block atom was also run from every high-spin filling of its s and d orbitals, and of their hybrids. Under about 100 eV, Hartree–Fock then made a like search of its own for the pair, and gives the lower of its two results. MP2 and CCSD(T) weren't run on that search's states.", "correlated_methods": "CCSD(T) is unrestricted MP2 in the triple-zeta basis, plus the difference between CCSD(T) and MP2 in the double-zeta one, without its highest empty orbitals. For the pair it's the lowest over the configurations that are lowest in r²SCAN, ωB97M-V or MP2. A run with an amplitude over 0.6 has broken down, and isn't counted, for the pair or for an atom. CCSD(T) also needs the same Hartree–Fock determinant in both bases. So under 100 eV it isn't given where a jump in the difference between their MP2 correlation energies suggests otherwise, as at about 0.2% of points. MP2 and CCSD(T) correlate the outer 32 of the 88 electrons, and are given only at distances where a gap still lies between those and the rest. In MP2 tests of four heavy pairs that freeze shallow shells, that raised the repulsion by up to 4% at 20 to 110 eV, and by up to 16% at a few eV.", "formulas": "ZBL, Kr–C and Molière aren't calculations of this pair. They're the general screened Coulomb formulas that simulators of sputtering and implantation use, with the last two on Firsov's screening length, as in SDTrimSP's manual (Mutzke et al., report IPP 2019-02).", "numerical_checks": "A sample of 89 pairs was searched again, about twice as widely. Atoms with open d shells are the hardest to search, and there is one such atom in 39 of those pairs, and two in 14. Of the sample's 1845 distances, the second search was over 0.05 eV lower at 5 (at worst by 0.08 eV, for Mg–La at 2.2 Å, or 4% of its energy of 2.11 eV), and the first at 4 (at worst by 0.12 eV, for Br–Zr at 2 Å, or 7.1% of its energy of -1.67 eV). At 24 test geometries of 12 pairs, a much finer grid, exact integrals on the same density, and dropping fewer nearly dependent functions each moved r²SCAN's repulsion by at most 0.004 eV, and at most 0.7%.", "lab_check": "This sort of pair hasn't been checked against measurements, which we have only for pairs of noble gases. Pairs of noble gases missed our check against 26 curves of 14 pairs, which were fitted to the scattering of fast beams between 1954 and 1974, and mostly come from one review (Leonas, Sov. Phys. Usp. 15, 266 (1973)). At the middles of those curves, from 0.4 to 78 eV, r²SCAN's closest approach is off by a mean 5.4% (the mark was 5%, the signed mean is +3.7% and the worst 13%), CCSD(T)'s by 5.4% and the ZBL formula's by 9.7%. In its changes between pairs, of a mean 0.61 Å, r²SCAN is off by 21% (the mark was a third), with the right sign in 219 of the 222 over 0.1 Å.", "doubts": ["Some of these results are doubtful; see the notes after them."], "free_atoms_in_r²SCAN": {"Mo": {"spin": 6, "highest_filled_level_eV": -4.82}, "Pd": {"spin": 0, "highest_filled_level_eV": -4.03, "spin_in_other_methods": {"Hartree–Fock": 2}}}, "energies_eV": [{"distance_Å": 0.3, "r²SCAN": 11328.1, "LDA": 11300.3, "PBE0": 11321.2, "ωB97M-V": 11327.3, "Hartree–Fock": 11341.0, "ZBL": 11644.4, "Kr–C": 11035.9, "Molière": 11750.6}, {"distance_Å": 0.35, "r²SCAN": 7784.6, "LDA": 7761.3, "PBE0": 7779.9, "ωB97M-V": 7784.9, "Hartree–Fock": 7800.1, "ZBL": 7789.4, "Kr–C": 7369.1, "Molière": 8212.7}, {"distance_Å": 0.4, "r²SCAN": 5389.5, "LDA": 5370.1, "PBE0": 5385.2, "ωB97M-V": 5388.6, "Hartree–Fock": 5401.4, "ZBL": 5393.8, "Kr–C": 5081.5, "Molière": 5918.3}, {"distance_Å": 0.45, "r²SCAN": 3808.1, "LDA": 3792.8, "PBE0": 3805.2, "ωB97M-V": 3807.9, "Hartree–Fock": 3817.8, "MP2": 3812.8, "CCSD(T)": 3812.6, "ZBL": 3839.5, "Kr–C": 3596.3, "Molière": 4358.8}, {"distance_Å": 0.5, "r²SCAN": 2783.1, "LDA": 2771.2, "PBE0": 2781.2, "ωB97M-V": 2783.5, "Hartree–Fock": 2790.5, "MP2": 2786.5, "CCSD(T)": 2786.8, "ZBL": 2795.2, "Kr–C": 2600.7, "Molière": 3262.0}, {"distance_Å": 0.6, "r²SCAN": 1589.9, "LDA": 1580.8, "PBE0": 1588.5, "ωB97M-V": 1590.3, "Hartree–Fock": 1595.8, "MP2": 1592.4, "CCSD(T)": 1592.7, "ZBL": 1561.0, "Kr–C": 1432.2, "Molière": 1889.8}, {"distance_Å": 0.7, "r²SCAN": 938.0, "LDA": 930.7, "PBE0": 936.8, "ωB97M-V": 938.4, "Hartree–Fock": 943.3, "MP2": 940.0, "CCSD(T)": 940.3, "ZBL": 918.8, "Kr–C": 831.5, "Molière": 1129.7}, {"distance_Å": 0.8, "r²SCAN": 546.6, "LDA": 541.1, "PBE0": 545.7, "ωB97M-V": 547.0, "Hartree–Fock": 550.6, "MP2": 547.5, "CCSD(T)": 547.9, "ZBL": 562.4, "Kr–C": 501.9, "Molière": 690.1}, {"distance_Å": 0.9, "r²SCAN": 321.4, "LDA": 317.4, "PBE0": 320.9, "ωB97M-V": 321.8, "Hartree–Fock": 324.5, "MP2": 321.7, "CCSD(T)": 322.1, "ZBL": 354.9, "Kr–C": 311.6, "Molière": 428.4}, {"distance_Å": 1.0, "r²SCAN": 193.5, "LDA": 190.3, "PBE0": 193.3, "ωB97M-V": 194.0, "Hartree–Fock": 196.4, "MP2": 193.5, "CCSD(T)": 193.9, "ZBL": 229.8, "Kr–C": 197.7, "Molière": 269.3}, {"distance_Å": 1.1, "r²SCAN": 118.9, "LDA": 116.1, "PBE0": 118.8, "ωB97M-V": 119.4, "Hartree–Fock": 121.8, "MP2": 118.5, "CCSD(T)": 119.1, "ZBL": 152.1, "Kr–C": 127.4, "Molière": 171.0}, {"distance_Å": 1.2, "r²SCAN": 73.52, "LDA": 70.85, "PBE0": 73.47, "ωB97M-V": 73.91, "Hartree–Fock": 76.88, "MP2": 72.83, "CCSD(T)": 73.54, "ZBL": 102.7, "Kr–C": 83.12, "Molière": 109.5}, {"distance_Å": 1.3, "r²SCAN": 45.24, "LDA": 42.66, "PBE0": 45.29, "ωB97M-V": 45.64, "Hartree–Fock": 49.21, "MP2": 44.29, "CCSD(T)": 45.15, "ZBL": 70.56, "Kr–C": 54.75, "Molière": 70.6}, {"distance_Å": 1.4, "r²SCAN": 27.65, "LDA": 25.15, "PBE0": 27.82, "ωB97M-V": 28.11, "Hartree–Fock": 31.98, "MP2": 26.49, "CCSD(T)": 27.47, "ZBL": 49.29, "Kr–C": 36.34, "Molière": 45.8}, {"distance_Å": 1.5, "r²SCAN": 16.77, "LDA": 14.34, "PBE0": 17.05, "ωB97M-V": 17.32, "Hartree–Fock": 21.43, "MP2": 15.43, "CCSD(T)": 16.54, "ZBL": 34.95, "Kr–C": 24.27, "Molière": 29.86}, {"distance_Å": 1.6, "r²SCAN": 10.0, "LDA": 7.739, "PBE0": 10.47, "ωB97M-V": 10.74, "Hartree–Fock": 14.8, "MP2": 8.679, "CCSD(T)": 9.816, "ZBL": 25.12, "Kr–C": 16.3, "Molière": 19.55}, {"distance_Å": 1.8, "r²SCAN": 2.505, "LDA": 0.718, "PBE0": 3.048, "ωB97M-V": 3.541, "Hartree–Fock": 6.659, "MP2": 2.611, "CCSD(T)": 2.727, "ZBL": 13.45, "Kr–C": 7.439, "Molière": 8.48}, {"distance_Å": 2.0, "r²SCAN": -0.481, "LDA": -1.968, "PBE0": 0.079, "ωB97M-V": 0.514, "Hartree–Fock": 3.189, "MP2": -0.256, "CCSD(T)": -0.276, "ZBL": 7.49, "Kr–C": 3.441, "Molière": 3.724}, {"distance_Å": 2.2, "r²SCAN": -1.436, "LDA": -2.661, "PBE0": -0.891, "ωB97M-V": -0.508, "Hartree–Fock": 1.466, "MP2": -0.585, "CCSD(T)": -1.072, "ZBL": 4.3, "Kr–C": 1.608, "Molière": 1.652}], "closest_approach": {"about": "The turning point of a head-on collision with that energy in the centre-of-mass frame, by interpolating each method's energies.", "values": [{"energy_eV": 1, "distance_Å": {"r²SCAN": 1.876, "LDA": 1.787, "PBE0": 1.912, "ωB97M-V": 1.95, "MP2": 1.874, "CCSD(T)": 1.886, "ZBL": 2.765, "Kr–C": 2.326, "Molière": 2.325}, "formulas'_errors_in_%_of_r²SCAN's_distance": {"ZBL": 47.4, "Kr–C": 24.0, "Molière": 23.9}, "of_the_methods_but_Hartree–Fock": {"spread_in_%_of_r²SCAN's_distance": 8.7, "against_ZBL": "all stop the atoms closer together"}}, {"energy_eV": 3, "distance_Å": {"r²SCAN": 1.779, "LDA": 1.712, "PBE0": 1.802, "ωB97M-V": 1.825, "Hartree–Fock": 2.016, "MP2": 1.782, "CCSD(T)": 1.788, "ZBL": 2.335, "Kr–C": 2.036, "Molière": 2.053}, "formulas'_errors_in_%_of_r²SCAN's_distance": {"ZBL": 31.2, "Kr–C": 14.4, "Molière": 15.4}, "of_the_methods_but_Hartree–Fock": {"spread_in_%_of_r²SCAN's_distance": 6.3, "against_ZBL": "all stop the atoms closer together"}}, {"energy_eV": 10, "distance_Å": {"r²SCAN": 1.6, "LDA": 1.56, "PBE0": 1.609, "ωB97M-V": 1.614, "Hartree–Fock": 1.698, "MP2": 1.576, "CCSD(T)": 1.597, "ZBL": 1.9, "Kr–C": 1.724, "Molière": 1.76}, "formulas'_errors_in_%_of_r²SCAN's_distance": {"ZBL": 18.7, "Kr–C": 7.8, "Molière": 10.0}, "of_the_methods_but_Hartree–Fock": {"spread_in_%_of_r²SCAN's_distance": 3.4, "against_ZBL": "all stop the atoms closer together"}}, {"energy_eV": 30, "distance_Å": {"r²SCAN": 1.384, "LDA": 1.367, "PBE0": 1.384, "ωB97M-V": 1.387, "Hartree–Fock": 1.415, "MP2": 1.376, "CCSD(T)": 1.382, "ZBL": 1.546, "Kr–C": 1.447, "Molière": 1.499}, "formulas'_errors_in_%_of_r²SCAN's_distance": {"ZBL": 11.7, "Kr–C": 4.6, "Molière": 8.3}, "of_the_methods_but_Hartree–Fock": {"spread_in_%_of_r²SCAN's_distance": 1.4, "against_ZBL": "all stop the atoms closer together"}}, {"energy_eV": 100, "distance_Å": {"r²SCAN": 1.136, "LDA": 1.13, "PBE0": 1.136, "ωB97M-V": 1.137, "Hartree–Fock": 1.142, "MP2": 1.135, "CCSD(T)": 1.136, "ZBL": 1.207, "Kr–C": 1.156, "Molière": 1.221}, "formulas'_errors_in_%_of_r²SCAN's_distance": {"ZBL": 6.2, "Kr–C": 1.8, "Molière": 7.4}, "of_the_methods_but_Hartree–Fock": {"spread_in_%_of_r²SCAN's_distance": 0.6, "against_ZBL": "all stop the atoms closer together"}}, {"energy_eV": 300, "distance_Å": {"r²SCAN": 0.913, "LDA": 0.911, "PBE0": 0.913, "ωB97M-V": 0.914, "Hartree–Fock": 0.915, "MP2": 0.914, "CCSD(T)": 0.914, "ZBL": 0.938, "Kr–C": 0.908, "Molière": 0.977}, "formulas'_errors_in_%_of_r²SCAN's_distance": {"ZBL": 2.7, "Kr–C": -0.6, "Molière": 6.9}, "of_the_methods_but_Hartree–Fock": {"spread_in_%_of_r²SCAN's_distance": 0.3, "against_ZBL": "all stop the atoms closer together"}}, {"energy_eV": 1000, "distance_Å": {"r²SCAN": 0.688, "LDA": 0.686, "PBE0": 0.688, "ωB97M-V": 0.688, "Hartree–Fock": 0.689, "MP2": 0.688, "CCSD(T)": 0.688, "ZBL": 0.683, "Kr–C": 0.665, "Molière": 0.724}, "formulas'_errors_in_%_of_r²SCAN's_distance": {"ZBL": -0.6, "Kr–C": -3.3, "Molière": 5.3}, "of_the_methods_but_Hartree–Fock": {"spread_in_%_of_r²SCAN's_distance": 0.3, "against_ZBL": "all stop the atoms farther apart"}}, {"energy_eV": 3000, "distance_Å": {"r²SCAN": 0.4877, "LDA": 0.487, "PBE0": 0.4875, "ωB97M-V": 0.4877, "Hartree–Fock": 0.4881, "MP2": 0.4879, "CCSD(T)": 0.4879, "ZBL": 0.4886, "Kr–C": 0.4776, "Molière": 0.515}, "formulas'_errors_in_%_of_r²SCAN's_distance": {"ZBL": 0.2, "Kr–C": -2.1, "Molière": 5.6}, "of_the_methods_but_Hartree–Fock": {"spread_in_%_of_r²SCAN's_distance": 0.2, "against_ZBL": "all stop the atoms closer together"}}]}, "momentum_transfer_cross_section": {"about": "The classical scattering integral of 1 − cos θ over the impact area, at that energy in the centre-of-mass frame, by our own quadrature. A calculated curve counts only where it's positive, so the pair's attraction is left out. The nuclear stopping is the energy that the moving atom loses to one at rest, integrated over the impact area, and so is that area times half its loss in a head-on collision. It's for the elements' mean masses, and leaves out electronic stopping.", "values": [{"energy_eV": 100, "area_Å²": {"r²SCAN": 4.6, "LDA": 4.55, "PBE0": 4.6, "ωB97M-V": 4.6, "MP2": 4.58, "CCSD(T)": 4.6, "ZBL": 5.3, "Kr–C": 4.82, "Molière": 5.29}, "formulas'_errors_in_%_of_r²SCAN's_area": {"ZBL": 15.2, "Kr–C": 4.6, "Molière": 15.0}, "nuclear_stopping": {"Mo on Pd": {"energy_in_the_laboratory_eV": 190, "eV_Å²": {"r²SCAN": 437.0, "ZBL": 503.0}}, "Pd on Mo": {"energy_in_the_laboratory_eV": 211, "eV_Å²": {"r²SCAN": 484.0, "ZBL": 558.0}}}}, {"energy_eV": 300, "area_Å²": {"r²SCAN": 3.04, "LDA": 3.03, "PBE0": 3.04, "ωB97M-V": 3.04, "MP2": 3.05, "CCSD(T)": 3.05, "ZBL": 3.27, "Kr–C": 3.06, "Molière": 3.49}, "formulas'_errors_in_%_of_r²SCAN's_area": {"ZBL": 7.5, "Kr–C": 0.5, "Molière": 14.5}, "nuclear_stopping": {"Mo on Pd": {"energy_in_the_laboratory_eV": 570, "eV_Å²": {"r²SCAN": 866.0, "ZBL": 931.0}}, "Pd on Mo": {"energy_in_the_laboratory_eV": 633, "eV_Å²": {"r²SCAN": 960.0, "ZBL": 1030.0}}}}, {"energy_eV": 1000, "area_Å²": {"r²SCAN": 1.79, "LDA": 1.79, "PBE0": 1.79, "ωB97M-V": 1.79, "MP2": 1.79, "CCSD(T)": 1.79, "ZBL": 1.8, "Kr–C": 1.7, "Molière": 2.01}, "formulas'_errors_in_%_of_r²SCAN's_area": {"ZBL": 0.4, "Kr–C": -5.0, "Molière": 12.0}, "nuclear_stopping": {"Mo on Pd": {"energy_in_the_laboratory_eV": 1902, "eV_Å²": {"r²SCAN": 1700.0, "ZBL": 1710.0}}, "Pd on Mo": {"energy_in_the_laboratory_eV": 2109, "eV_Å²": {"r²SCAN": 1880.0, "ZBL": 1890.0}}}}, {"energy_eV": 3000, "area_Å²": {"r²SCAN": 0.969, "LDA": 0.966, "PBE0": 0.968, "ωB97M-V": 0.969, "MP2": 0.97, "CCSD(T)": 0.97, "ZBL": 0.958, "Kr–C": 0.913, "Molière": 1.08}, "formulas'_errors_in_%_of_r²SCAN's_area": {"ZBL": -1.1, "Kr–C": -5.8, "Molière": 11.3}, "nuclear_stopping": {"Mo on Pd": {"energy_in_the_laboratory_eV": 5705, "eV_Å²": {"r²SCAN": 2760.0, "ZBL": 2720.0}}, "Pd on Mo": {"energy_in_the_laboratory_eV": 6327, "eV_Å²": {"r²SCAN": 3060.0, "ZBL": 3020.0}}}}]}, "electronic_states": {"about": "In r²SCAN. The screening is the energy as a share of the bare nuclei's repulsion. The spin is the excess of electrons with one spin over those with the other, or 2S. Where S² is well over S(S + 1), the determinant mixes several spin states, and its spin needn't be the true ground state's. Other methods' spins are given where their lowest configuration's differs. A dipole is positive if the second atom's end is. The next configuration's energy is over the lowest's, and is given only where one that was run lies within 1 eV. It has to differ in its numbers of σ, π, δ or φ electrons, or of doubly filled orbitals.", "values": [{"distance_Å": 0.3, "screening": 0.122, "electrons": "32 σ, 40 π, 12 δ, 4 φ", "spin": 0, "S²": 0.0, "highest_filled_level_eV": -5.06, "dipole_D": -0.23, "next_configuration_eV": 0.77, "starts_tried": 14}, {"distance_Å": 0.35, "screening": 0.0979, "electrons": "33 σ, 39 π, 12 δ, 4 φ", "spin": 2, "S²": 2.02, "highest_filled_level_eV": -3.75, "dipole_D": -3.8, "spin_in_other_methods": {"Hartree–Fock": 4}, "next_configuration_eV": 0.16, "starts_tried": 24}, {"distance_Å": 0.4, "screening": 0.0775, "electrons": "36 σ, 36 π, 12 δ, 4 φ", "spin": 0, "S²": 0.0, "highest_filled_level_eV": -4.11, "dipole_D": -0.85, "spin_in_other_methods": {"Hartree–Fock": 4}, "next_configuration_eV": 0.36, "starts_tried": 22}, {"distance_Å": 0.45, "screening": 0.0616, "electrons": "36 σ, 37 π, 12 δ, 3 φ", "spin": 2, "S²": 2.28, "highest_filled_level_eV": -3.97, "dipole_D": -1.85, "spin_in_other_methods": {"Hartree–Fock": 6}, "starts_tried": 34}, {"distance_Å": 0.5, "screening": 0.05, "electrons": "35 σ, 38 π, 14 δ, 1 φ", "spin": 6, "S²": 12.0, "highest_filled_level_eV": -3.92, "dipole_D": -1.82, "spin_in_other_methods": {"LDA": 4, "PBE0": 4, "ωB97M-V": 4, "MP2": 4, "CCSD(T)": 4}, "next_configuration_eV": 0.2, "starts_tried": 27}, {"distance_Å": 0.6, "screening": 0.0343, "electrons": "36 σ, 38 π, 14 δ", "spin": 4, "S²": 6.27, "highest_filled_level_eV": -4.33, "dipole_D": -3.05, "spin_in_other_methods": {"Hartree–Fock": 6, "MP2": 6}, "next_configuration_eV": 0.06, "starts_tried": 27}, {"distance_Å": 0.7, "screening": 0.0236, "electrons": "36 σ, 38 π, 14 δ", "spin": 4, "S²": 6.1, "highest_filled_level_eV": -4.35, "dipole_D": -3.41, "spin_in_other_methods": {"Hartree–Fock": 6}, "next_configuration_eV": 0.43, "starts_tried": 23}, {"distance_Å": 0.8, "screening": 0.0157, "electrons": "36 σ, 38 π, 14 δ", "spin": 4, "S²": 6.06, "highest_filled_level_eV": -3.86, "dipole_D": -3.24, "next_configuration_eV": 0.78, "starts_tried": 23}, {"distance_Å": 0.9, "screening": 0.0104, "electrons": "36 σ, 38 π, 14 δ", "spin": 4, "S²": 6.06, "highest_filled_level_eV": -4.25, "dipole_D": -3.47, "next_configuration_eV": 0.64, "starts_tried": 23}, {"distance_Å": 1.0, "screening": 0.00696, "electrons": "36 σ, 38 π, 14 δ", "spin": 4, "S²": 6.06, "highest_filled_level_eV": -4.22, "dipole_D": -3.67, "next_configuration_eV": 0.44, "starts_tried": 24}, {"distance_Å": 1.1, "screening": 0.0047, "electrons": "36 σ, 38 π, 14 δ", "spin": 4, "S²": 6.05, "highest_filled_level_eV": -4.16, "dipole_D": -3.72, "spin_in_other_methods": {"Hartree–Fock": 6}, "next_configuration_eV": 0.09, "starts_tried": 23}, {"distance_Å": 1.2, "screening": 0.00317, "electrons": "37 σ, 36 π, 15 δ", "spin": 2, "S²": 2.0, "highest_filled_level_eV": -3.61, "dipole_D": -0.2, "spin_in_other_methods": {"Hartree–Fock": 6}, "next_configuration_eV": 0.06, "starts_tried": 25}, {"distance_Å": 1.3, "screening": 0.00211, "electrons": "37 σ, 36 π, 15 δ", "spin": 2, "S²": 2.01, "highest_filled_level_eV": -3.69, "dipole_D": -0.4, "next_configuration_eV": 0.31, "starts_tried": 22}, {"distance_Å": 1.4, "screening": 0.00139, "electrons": "37 σ, 36 π, 15 δ", "spin": 2, "S²": 2.01, "highest_filled_level_eV": -3.75, "dipole_D": -0.53, "next_configuration_eV": 0.48, "starts_tried": 23}, {"distance_Å": 1.5, "screening": 0.000904, "electrons": "37 σ, 36 π, 15 δ", "spin": 2, "S²": 2.01, "highest_filled_level_eV": -3.81, "dipole_D": -0.64, "next_configuration_eV": 0.43, "starts_tried": 23}, {"distance_Å": 1.6, "screening": 0.000575, "electrons": "37 σ, 37 π, 14 δ", "spin": 4, "S²": 6.02, "highest_filled_level_eV": -3.99, "dipole_D": -1.42, "spin_in_other_methods": {"LDA": 2, "PBE0": 2, "ωB97M-V": 2, "MP2": 2, "CCSD(T)": 2}, "next_configuration_eV": 0.07, "starts_tried": 21}, {"distance_Å": 1.8, "screening": 0.000162, "electrons": "36 σ, 38 π, 14 δ", "spin": 4, "S²": 6.16, "highest_filled_level_eV": -3.65, "dipole_D": -1.08, "next_configuration_eV": 0.08, "starts_tried": 20}, {"distance_Å": 2.0, "screening": -3.46e-05, "electrons": "36 σ, 38 π, 14 δ", "spin": 4, "S²": 6.26, "highest_filled_level_eV": -4.11, "dipole_D": -0.9, "next_configuration_eV": 0.18, "starts_tried": 19}, {"distance_Å": 2.2, "screening": -0.000114, "electrons": "36 σ, 38 π, 14 δ", "spin": 4, "S²": 6.43, "highest_filled_level_eV": -4.46, "dipole_D": -0.92, "spin_in_other_methods": {"Hartree–Fock": 6, "MP2": 6}, "next_configuration_eV": 0.21, "starts_tried": 19}]}, "convergence_with_the_basis": [{"distance_Å": 0.5, "r²SCAN_eV": {"double_zeta": 2802.9, "triple_zeta": 2783.1, "quadruple_zeta": 2774.8}, "triple_over_quadruple_in_%": 0.3}, {"distance_Å": 0.9, "r²SCAN_eV": {"double_zeta": 324.4, "triple_zeta": 321.4, "quadruple_zeta": 319.7}, "triple_over_quadruple_in_%": 0.5}, {"distance_Å": 1.4, "r²SCAN_eV": {"double_zeta": 28.38, "triple_zeta": 27.65, "quadruple_zeta": 27.43}, "triple_over_quadruple_in_%": 0.8}, {"distance_Å": 1.8, "r²SCAN_eV": {"double_zeta": 2.66, "triple_zeta": 2.505, "quadruple_zeta": 2.475}, "triple_over_quadruple_in_%": 1.2}], "against_VASP": {"about": "How close VASP's PAW files can come. These are other runs than those above: r²SCAN without spin and with Fermi smearing of 0.3 eV, for the pair and its atoms, so that both codes treat spin and occupations alike. The values are free energies. VASP had its PBE-made files, a cubic box of 11 Å and the stated cutoff. Its error is against PySCF with all electrons, and includes those of its frozen cores, its overlapping spheres, its cutoff and its box, and that of PySCF's basis. The box's reached 3.5% in tests with Cs, at 3 eV. VASP's error is given as a percentage only where the all-electron repulsion is over 3 eV. A null is a run that didn't converge or finish, as VASP's may not where its spheres overlap far.", "values": [{"distance_Å": 1.0, "all_electrons_eV": 190.2, "VASP_eV": {"Mo and Pd at 400 eV": 53.94, "Mo_pv and Pd_pv at 400 eV": 178.1, "Mo_sv_GW and Pd_sv_GW at 900 eV": 213.2}, "error_in_%": {"Mo and Pd at 400 eV": -71.6, "Mo_pv and Pd_pv at 400 eV": -6.3, "Mo_sv_GW and Pd_sv_GW at 900 eV": 12.1}}, {"distance_Å": 1.1, "all_electrons_eV": 115.1, "VASP_eV": {"Mo and Pd at 400 eV": 30.84, "Mo_pv and Pd_pv at 400 eV": 106.6, "Mo_sv_GW and Pd_sv_GW at 900 eV": 125.2}, "error_in_%": {"Mo and Pd at 400 eV": -73.2, "Mo_pv and Pd_pv at 400 eV": -7.4, "Mo_sv_GW and Pd_sv_GW at 900 eV": 8.7}}, {"distance_Å": 1.2, "all_electrons_eV": 69.59, "VASP_eV": {"Mo and Pd at 400 eV": 17.61, "Mo_pv and Pd_pv at 400 eV": 62.96, "Mo_sv_GW and Pd_sv_GW at 900 eV": 73.95}, "error_in_%": {"Mo and Pd at 400 eV": -74.7, "Mo_pv and Pd_pv at 400 eV": -9.5, "Mo_sv_GW and Pd_sv_GW at 900 eV": 6.3}}, {"distance_Å": 1.3, "all_electrons_eV": 41.42, "VASP_eV": {"Mo and Pd at 400 eV": 10.91, "Mo_pv and Pd_pv at 400 eV": 37.2, "Mo_sv_GW and Pd_sv_GW at 900 eV": 43.41}, "error_in_%": {"Mo and Pd at 400 eV": -73.7, "Mo_pv and Pd_pv at 400 eV": -10.2, "Mo_sv_GW and Pd_sv_GW at 900 eV": 4.8}}, {"distance_Å": 1.4, "all_electrons_eV": 23.9, "VASP_eV": {"Mo and Pd at 400 eV": 7.367, "Mo_pv and Pd_pv at 400 eV": 21.97, "Mo_sv_GW and Pd_sv_GW at 900 eV": 24.74}, "error_in_%": {"Mo and Pd at 400 eV": -69.2, "Mo_pv and Pd_pv at 400 eV": -8.1, "Mo_sv_GW and Pd_sv_GW at 900 eV": 3.5}}, {"distance_Å": 1.5, "all_electrons_eV": 13.03, "VASP_eV": {"Mo and Pd at 400 eV": 4.511, "Mo_pv and Pd_pv at 400 eV": 12.66, "Mo_sv_GW and Pd_sv_GW at 900 eV": 13.33}, "error_in_%": {"Mo and Pd at 400 eV": -65.4, "Mo_pv and Pd_pv at 400 eV": -2.9, "Mo_sv_GW and Pd_sv_GW at 900 eV": 2.3}}, {"distance_Å": 1.6, "all_electrons_eV": 6.321, "VASP_eV": {"Mo and Pd at 400 eV": 1.935, "Mo_pv and Pd_pv at 400 eV": 6.67, "Mo_sv_GW and Pd_sv_GW at 900 eV": 6.415}, "error_in_%": {"Mo and Pd at 400 eV": -69.4, "Mo_pv and Pd_pv at 400 eV": 5.5, "Mo_sv_GW and Pd_sv_GW at 900 eV": 1.5}}, {"distance_Å": 1.8, "all_electrons_eV": -0.402, "VASP_eV": {"Mo and Pd at 400 eV": -1.599, "Mo_pv and Pd_pv at 400 eV": 0.02, "Mo_sv_GW and Pd_sv_GW at 900 eV": -0.389}}, {"distance_Å": 2.0, "all_electrons_eV": -2.858, "VASP_eV": {"Mo and Pd at 400 eV": -3.187, "Mo_pv and Pd_pv at 400 eV": -2.731, "Mo_sv_GW and Pd_sv_GW at 900 eV": -2.858}}, {"distance_Å": 2.2, "all_electrons_eV": -3.487, "VASP_eV": {"Mo and Pd at 400 eV": -3.589, "Mo_pv and Pd_pv at 400 eV": -3.479, "Mo_sv_GW and Pd_sv_GW at 900 eV": -3.491}}, {"distance_Å": 2.4, "all_electrons_eV": -3.328, "VASP_eV": {"Mo and Pd at 400 eV": -3.378, "Mo_pv and Pd_pv at 400 eV": -3.343, "Mo_sv_GW and Pd_sv_GW at 900 eV": -3.332}}]}, "notes_on_the_results": {"doubts": ["At 1.8, 2, 2.2 Å a coupled-cluster amplitude is over 0.25, so one determinant describes the pair poorly, and MP2 and CCSD(T) are less sure there."]}, "run_times": ["a free atom's levels in PySCF, in r²SCAN and then Hartree–Fock, to choose its frozen core, 2 runs (1 atoms): 4 to 10 s each on 16 vCPUs (AMD EPYC).", "all-electron runs of a free atom in PySCF: a search of its configurations in r²SCAN, and then LDA, PBE0, ωB97M-V, Hartree–Fock, MP2 and CCSD(T), 2 runs (1 atoms): 96 to 209 s each on 16 vCPUs (AMD EPYC).", "all-electron runs of the pair at each distance in PySCF: a search of its configurations in r²SCAN, and then LDA, PBE0, ωB97M-V, Hartree–Fock, MP2 and CCSD(T) (2 atoms): 9,267 s on 32 vCPUs (AMD EPYC).", "a search of the pair's configurations, in all-electron Hartree–Fock in PySCF (2 atoms): 5,364 s on 16 vCPUs (AMD EPYC).", "all-electron runs of a free atom in PySCF, from each high-spin filling of its s and d orbitals: r²SCAN, LDA, PBE0, ωB97M-V, Hartree–Fock, MP2 and CCSD(T), 2 runs (1 atoms): 70 to 227 s each on 16 vCPUs (AMD EPYC).", "a wider search of the pair's configurations, in all-electron r²SCAN in PySCF (2 atoms): 1,024 s on 32 vCPUs (Intel Xeon).", "all-electron r²SCAN single points without spin in PySCF, of the pair and its atoms (2 atoms): 221 s on 16 vCPUs (AMD EPYC)."]}